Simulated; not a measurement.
{"formula": "Ga2AlN3", "space_group": "Imm2", "property": "point defect", "of": {"defect": "Si on Al's site"}, "method": {"name": "r²SCAN supercell at one k-point, searched from several starting structures in PBEsol, corrected for its size, and set against HSE06's band edges", "program": "VASP 6.6.1, with our DFT code for the band edges and the permittivity, and pydefect 0.10.1 for the correction", "known_error": "Twenty donors' levels were 0.15 eV from measured ones on average, but the seven deeper than 0.1 eV were 0.4 off and the worst 1.4; formation energies were 0.5 eV off for Schottky and Frenkel pairs, nearly all in halides, and a like calculation of neutral oxygen vacancies was 0.8 eV off."}, "notes": ["Charges from +1 to −1 were calculated, in a supercell of 72 atoms whose images lie 9.5 Å apart. There, at one mean-value k-point, away from Γ, VASP relaxed eleven defect structures with PBEsol, and then, with r²SCAN, the best at each charge that the defect held. A relaxation stops, often at its first step in the second functional, once it is predicted to gain under 4 meV more in the first or 8 meV in the second, and that gain is counted. One that runs out of steps may have up to 50 meV left. The size correction (after Kumagai and Oba) uses a static permittivity of 9.2.", "The remaining notes are on the crystal's structure and ground state.", "The gap in r²SCAN is typically 20 to 30% too narrow, by our tests."], "caution": "Some of these results are doubtful; see the notes after them.", "structure": {"cell": {"a": 3.151, "b": 9.453, "c": 4.451}, "sites": [["Ga", "4d", 0, 0.3341, 0], ["Al", "2a", 0, 0, 0.0011], ["N", "2b", 0, 0.5, 0.7377], ["N", "4d", 0, 0.1627, 0.7565]], "relaxed_in": "r²SCAN", "starting_structure": "a calculated one from the Alexandria database"}, "values": {"host_band_gap_eV": 3.77, "stable_charges": [1, 0], "transition_levels": [{"charges": "+1/0", "above_valence_band_eV": 3.73, "below_conduction_band_eV": 0.04, "kind": "shallow donor"}], "formation_energy_with_fermi_level_at_valence_band_top_eV": {"+1": -2.45, "0": 1.28}, "formation_energy_with_fermi_level_in_mid_gap_eV": -0.57, "growth_for_these_energies": {"favours_the_defect": "most", "chemical_potentials_from_elements_at_0_K_eV": {"Si": -1.25, "Al": -1.96}, "in_equilibrium_with": ["the phases into which the crystal would decompose, in its place", "elemental Ga", "solid AlN from the Materials Project", "solid GaN from the Materials Project", "solid Si₃N₄ from the Materials Project"]}}, "ground_state": {"method": "r²SCAN", "program": "our DFT code", "energy_above_hull_meV_per_atom": 13, "magnetic_order": "none"}, "notes_on_the_results": {"notes": ["Aligned by the mean electrostatic potential, HSE06's valence-band top lies 0.60 eV below r²SCAN's, and its conduction-band bottom 0.22 eV above r²SCAN's, whose gap is 2.95 eV with the supercell's settings. Unless it is said below, a deep level stays put while those edges move, so its depth changes by that edge's shift.", "The level (+1/0) is shallow: no deeper state of its electron was found by a search that began in PBEsol, and a hydrogen-like model with a calculated band mass of 0.23 free-electron masses binds it by roughly 0.038 eV.", "At a charge of +1, it has 4 N at 1.78 Å, where Al had 4 N at 1.89 Å.", "These energies put the crystal 13 meV per atom above its competing phases of other formulas, which is within the functional's error, so it is taken as level with them, which narrows the chemical potentials' range or fixes them.", "With the Fermi level at the valence-band top, the formation energy is 7.01 eV at a charge of −1. By these runs that charge is never stable, and in a larger cell the defect may not keep it.", "N₂ is taken as no richer than at 1000 K and 1 bar, and all else is at 0 K. With the Fermi level less than 2.45 eV above the valence-band top its energy is below zero, so it would form until it had pushed the Fermi level back.", "Only the nearest neighbours are listed, so longer bonds may be left out. HSE06 often makes so wide a gap too narrow, by a few tenths of an eV or, in the widest, by over 2 eV, so levels may lie further from one edge or both than is given, and one just inside the true gap may be missed. The edges' error also passes into the formation energies of charged states, and of those with a shallow or localised carrier."]}, "run_times": {"this_property": ["Our DFT code, r²SCAN single point (6 atoms, 135 k-points): 6 s on 4 vCPUs (Intel Xeon Platinum 8488C).", "Our DFT code, HSE06 single point (6 atoms, 135 k-points): 12 s on 16 vCPUs (AMD EPYC).", "Our DFT code, r²SCAN single point with band energies (6 atoms, 243 k-points, bands at 4 k-points): 9 s on 4 vCPUs (Intel Xeon Platinum 8175M).", "Our DFT code, r²SCAN DFPT Γ-point phonons, permittivity and Born charges with their ground state (6 atoms, 240 k-points, further k-points of its own for the field's response): 40 s on 4 vCPUs (Intel Xeon 6975P-C).", "pydefect, finite-size charge corrections, 10 runs: 2 to 3 s each on 4 vCPUs, summing to 22 s.", "Its runs, timed or not, include those on the perfect crystal, and any on an element, but not those behind its hull of competing phases."]}}